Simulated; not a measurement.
{"formula": "Ca2Rh3PtAs4", "space_group": "P-4m2", "property": "plasma frequency and Fermi velocity", "method": {"name": "r²SCAN", "program": "The DFT code and BoltzTraP2 26.3.1", "known_error": "In our tests on 28 metals, its plasma frequencies missed the measured ones by 13% in the median and were mostly too high, most of all in the magnets Fe and FeSn, at 1.7 and 2.6 times the measured."}, "notes": ["BoltzTraP2 interpolated the bands from 288 irreducible k-points. The sums over the Fermi surface are at 300 K, without spin–orbit coupling. The plasma frequency is Drude's, unscreened. All electrons are taken to have one mean free path λ, which isn't calculated. Correlations that make electrons heavier are left out.", "These are the figures of the magnetic order that is given, and can change much with that order.", "The remaining notes are on the crystal's structure and ground state.", "The magnetic orders were compared without spin–orbit coupling, which is strong on Rh, and can change which is lowest."], "caution": "The crystal's structure or ground state is in some doubt; see the notes after the results.", "structure": {"cell": {"a": 4.288, "c": 9.902}, "sites": [["Ca", "2g", 0, 0.5, 0.2567], ["Rh", "1a", 0, 0, 0], ["Rh", "2g", 0, 0.5, 0.6183], ["Pt", "1b", 0.5, 0.5, 0], ["As", "1c", 0.5, 0.5, 0.5], ["As", "1d", 0, 0, 0.5], ["As", "2g", 0, 0.5, 0.8615]], "relaxed_in": "r²SCAN", "starting_structure": "a calculated one from the Alexandria database"}, "values": {"plasma_frequency_eV": 3.78, "rms_fermi_velocity_1e5_m_per_s": 4.22, "resistivity_times_mean_free_path_1e-16_ohm_m2": 15.7, "lowest_plasma_frequency_eV": 1.93, "highest_plasma_frequency_eV": 4.42, "resistivity_times_mean_free_path_along_best_axis_1e-16_ohm_m2": 11.5, "resistivity_times_mean_free_path_along_worst_axis_1e-16_ohm_m2": 55.6, "spin_polarisation_of_current_percent": 17}, "ground_state": {"method": "r²SCAN", "program": "dft", "energy_above_hull_meV_per_atom": 98, "magnetic_order": "ferromagnetic", "kind_of_order_is_decided_in_this_method": false}, "notes_on_the_results": {"notes": ["The plasma frequency is 4.42 eV in the ab plane and 1.93 along c, with a root mean square of 3.78.", "The resistivity times λ is 11.5 × 10⁻¹⁶ Ω m² in the ab plane and 55.6 along c, with a harmonic mean of 15.7.", "The mean plasma frequency is 2.89 eV for the majority spin and 2.44 eV for the minority spin, which add in squares. In these sums the two spins have 0.26 and 0.30 states per eV and atom, with root-mean-square velocities of 4.71 and 3.73 × 10⁵ m/s. With one relaxation time, the current's spin polarisation is 17%, in favour of the majority spin.", "The remaining notes are on the crystal's structure and ground state.", "The magnetic order is undecided, since the lowest states are too close to rank with confidence. DFT often gives a metal weak moments that the real one lacks, so this one's may not be real."]}, "run_times": {"this_property": ["r²SCAN single point with band energies, 5 runs (10 atoms, 512 k-points, spin-polarised): from 28 s (bands at 50 k-points) to 97 s (bands at 288 k-points) on 16 vCPUs, summing to 4.7 min.", "BoltzTraP2, band interpolation and Boltzmann transport, 3 runs (10 atoms, 15 bands): from 5 s (50 irreducible k-points) to 9 s (288 irreducible k-points) on 4 vCPUs (AMD EPYC), summing to 22 s.", "Together these used 77 vCPU-minutes."]}}